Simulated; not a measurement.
{"formula": "TiTaSnC", "space_group": "P-6m2", "property": "optical response and colour of a metal", "method": {"name": "r²SCAN", "program": "dft", "known_error": "In our tests on 21 metals, its reflectance near 633 nm missed the measured one by 4 percentage points in the median, but by 19 to 28 in copper, TiN and AuAl₂, and in an earlier test by 38 in VN."}, "notes": ["The spectrum is that of independent particles, without local fields or spin–orbit coupling. The free electrons' damping isn't calculated, but taken as 0.1 eV. The transitions between bands are smeared by 0.1 eV, and their lifetimes, which would smooth peaks and dips, are left out.", "A reflectance is a flat surface's at normal incidence, and the colour is that of its mirror reflection in daylight. They and ε are means over polarisations. The film is free-standing and has that mean ε, and the sunlight is AM1.5G. The sphere is far smaller than the wavelength, and a value for a range is a mean over photon energy. The dip is the lowest clear local minimum from 390 to 750 nm, and its place is only rough.", "The lowest plasmon is taken as the first energy at which ε₁ rises through zero with an ε₂ under 2, or under 5 if that zero is sharp. The strongest peak of energy loss can lie far higher. Over 8 eV ε₁ often grazes zero, so the plasmon can be many eV wide, and another zero could have counted. Its energy hasn't been tested against measurement.", "The remaining notes are on the crystal's structure and ground state.", "r²SCAN puts grey tin, the reference for Sn, about 0.1 eV per atom too far below white tin, the metal (against the real difference in Mehl et al., arXiv:2010.07168). So a metal's formation energy can be about 0.1 eV too high for each Sn atom, as our fit to measured intermetallics also finds, with a wide scatter. That changes its energy above the hull only where elemental Sn is a competing phase."], "structure": {"cell": {"a": 3.168, "c": 13.929}, "sites": [["Ti", "2g", 0, 0, 0.3342], ["Ta", "2h", "1/3", "2/3", 0.167], ["Sn", "1a", 0, 0, 0], ["Sn", "1d", "1/3", "2/3", 0.5], ["C", "2i", "2/3", "1/3", 0.2548]], "relaxed_in": "r²SCAN", "starting_structure": "a calculated one from the Open Quantum Materials Database"}, "values": {"unscreened_plasma_energy_of_free_electrons_eV": 4.85, "least_unscreened_plasma_energy_over_polarisations_eV": 2.97, "polarisation_of_plasmon_and_onset": "across c", "lowest_plasmon_eV": 18.71, "interband_onset_eV": null, "reflectance_percent": {"450 nm": 48, "550 nm": 43, "633 nm": 47, "650 nm": 48}, "permittivity_at_633_nm": {"ε1": 1.1, "ε2": 15}, "dip_in_reflectance": {"wavelength_nm": 550, "reflectance_percent": 43}, "interband_ε2": {"0.5 eV": 49, "0.75 eV": 48, "1 eV": 38, "1.25 eV": 21, "1.5 eV": 17, "2 eV": 14, "3 eV": 15, "5 eV": 13}, "colour_CIELAB": {"L*": 73, "a*": 3, "b*": -3, "C*": 4}, "sunlight_absorbed_by_an_opaque_piece_percent": 43, "daylight_through_a_10_nm_film_percent": 30, "width_of_hyperbolic_range_eV": 0.0, "absorption_of_a_small_sphere_in_water_um2_per_um3": {"400 to 700 nm": 14, "700 to 1350 nm": 6.4}, "mean_interband_ε2_from_800_to_2500_nm": 34}, "ground_state": {"method": "r²SCAN", "program": "dft", "energy_above_hull_meV_per_atom": 58, "magnetic_order": "none"}, "notes_on_the_results": {"notes": ["The free electrons' plasma energy is 4.85 eV (5.6 across c and 3.0 along c). The plasmon is given for light polarised across c, where the crystal conducts best. That polarisation's ε₁ first rises through zero at 1.82 eV, but with an ε₂ of 13 that is too damped to count as a plasmon. The lowest zero that is sharp, or has little loss, is the plasmon at 18.71 eV.", "Up to 8 eV, the mean ε₂ of the transitions between bands has a local peak of 17 at 2.7 eV. For light polarised across c, the ε₂ of the transitions between bands is already over 1 at 0.3 eV, the lowest energy that is looked at, so no onset is given. A clear window, in which it stays under 1 just above the plasmon, is looked for only where the plasmon lies under 5 eV.", "At 633 nm, by axis, ε is 2.9 + 13i across c and −2.5 + 19i along c. Depending on the polarisation, it reflects 43% across c and 56% along c, a contrast of 13 points.", "The absorption of a small sphere of it in water has no strong, clear peak between 0.5 and 5 eV, but rises to 42 μm² per μm³ by 5 eV. The sphere's plasmon needs ε₁ near −3.5 and a small ε₂.", "From 4.05 eV to 5.53 eV, ε₁ is negative for one polarisation and positive for another, and that is the widest of several such stretches. But to count as hyperbolic it has to be larger in size than ε₂ in both, and no such range is 0.05 eV wide. Within that stretch it comes nearest at 4.76 eV, where ε is −3.2 + 13i across c and 4.6 + 18i along c."]}, "run_times": {"this_property": ["r²SCAN single point with independent-particle optics (8 atoms, 784 k-points, 103 bands, k·p interpolation between the k-points): 1.9 min on 4 vCPUs (Intel Xeon)."]}}